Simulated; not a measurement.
{"formula": "BiMnNbO5", "space_group": "P-1", "property": "band gap and magnetic moments under pressure", "method": {"name": "r²SCAN+U (U = 1.7 eV on Mn), from cells of slightly less and more volume with the shape and atoms relaxed, at 0 K", "program": "dft", "known_error": "In our tests of r²SCAN on nine mostly stiff crystals without moments, the gap's dE/d ln V was on average 1.0 eV from the measured one and its dE/dP 7 meV per GPa, though a soft crystal's error per GPa can be many times that, and those tests say nothing of a magnet's slopes."}, "notes": ["The slopes leave out spin–orbit coupling, which can change them.", "The remaining notes are on the crystal's structure and ground state.", "In our tests on oxides, the gap in r²SCAN with a U missed measured ones by 0.5 eV on average, and was about as often too wide as too narrow.", "With spin–orbit coupling a gap in r²SCAN+U is usually too narrow, so it needn't be nearer the real one than the gap without.", "r²SCAN+U can choose the wrong magnetic order, or give one to a crystal that really has none."], "caution": "Some of these results are doubtful; see the notes after them.", "structure": {"cell": {"a": 5.435, "b": 7.114, "c": 7.24, "alpha": 109.85, "beta": 107.92, "gamma": 95.36}, "sites": [["Bi", "2i", 0.0909, 0.2492, 0.0295], ["Mn", "2i", 0.3318, 0.8707, 0.7385], ["Nb", "2i", 0.3417, 0.3147, 0.6091], ["O", "2i", 0.0778, 0.2827, 0.3559], ["O", "2i", 0.2242, 0.1565, 0.7384], ["O", "2i", 0.2623, 0.0009, 0.0511], ["O", "2i", 0.3693, 0.7613, 0.4403], ["O", "2i", 0.4546, 0.5925, 0.7894]], "relaxed_in": "r²SCAN+U (U = 1.7 eV on Mn)", "starting_structure": "a calculated one from the Open Quantum Materials Database"}, "values": {"gap_slope_with_pressure_meV_per_GPa": null, "gap_slope_with_log_volume_eV": null, "least_direct_gap_slope_with_log_volume_eV": null, "log_moment_slope_with_log_volume": 0.04, "hydrostatic_bulk_modulus_GPa": 46.1}, "ground_state": {"method": "r²SCAN+U", "program": "dft", "energy_above_hull_meV_per_atom": 48, "band_gap_eV": 2.9, "band_gap_with_spin_orbit_eV": 2.64, "magnetic_order": "antiferromagnetic"}, "notes_on_the_results": {"notes": ["With 2% less and more volume (steps of 0.02 in ln V), and the shape and atoms relaxed, in the same magnetic order, the pressure changes by +0.96 and −0.89 GPa, which is a bulk modulus of 46.1 GPa. Each 1% of volume changes a by 0.25%, b by 0.33% and c by 0.37%, and the angles too.", "The r²SCAN+U gap changes by −14 meV when squeezed and by −3 meV when stretched. Those make no single slope. The squeezed side alone gives a dE/d ln V of 0.69 eV and the stretched side −0.13, and neither counts as a result.", "The least direct gap changes by −40 meV when squeezed and by −5 meV when stretched. Those make no single slope. The squeezed side alone gives a dE/d ln V of 2.01 eV and the stretched side −0.26, and neither counts as a result.", "The integral of the spin density's size, which is 0.62 μB per atom, changes by −0.07% when squeezed and by +0.07% when stretched, so d ln m/d ln V is 0.04.", "The remaining notes are on the crystal's structure and ground state.", "The ground state's band edges weren't searched for again with spin–orbit coupling, so its gap with that may be too wide."]}, "run_times": {"this_property": ["r²SCAN+U relaxation in a fixed cell, 11 runs (32 atoms, 96 k-points, spin-polarised): from 89 s (3 steps) to 8.1 min (7 steps) on 16 vCPUs, summing to 33 min.", "r²SCAN+U single point with band energies, 3 runs (32 atoms, 96 k-points, spin-polarised): from 86 s (bands at 57 k-points) to 98 s (bands at 65 k-points) on 16 vCPUs (Intel Xeon), summing to 4.6 min.", "Together these used 9.9 vCPU-hours."]}}